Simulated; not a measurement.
{"formula": "ErWO4Br", "space_group": "P-1", "property": "effective masses", "method": {"name": "r²SCAN without spin–orbit coupling or phonons, as the bare bands' conductivity masses, averaged over each edge's carriers at 300 K", "program": "Our DFT code and BoltzTraP2 26.3.1", "known_error": "We have no test with 4f electrons in the core, and in our tests against HSE06 with spin–orbit coupling, r²SCAN's mean masses were 8% off for the electrons of 12 semiconductors and 13% off for the holes of nine, which were mostly too light."}, "notes": ["A carrier's mass is the harmonic mean over directions.", "The distance to the next band is the least at one k-point, among the states within 0.1 eV of the edge.", "Spin–orbit coupling on its heavy atoms can change the masses markedly.", "Real 4f levels, which are left out, can lie within the gap, and then take the place of a band edge.", "Values are capped at 50 mₑ. A heavier mass is only rough, and the interpolation's noise can make it far too light.", "Coordinates of k are in the reciprocal axes of the conventional cell.", "The remaining notes are on the crystal's structure and ground state.", "Er is calculated as trivalent, with its 4f electrons held in the core, so their moment and levels are left out. Its PAW file is pslibrary's, regenerated with an added f projector that was set by agreement with VASP.", "The gap in r²SCAN is usually too narrow, but the 4f levels that are left out, above all Pr's and Tb's, can really lie inside a wide gap, and make the real one narrower still.", "The ground state's values with spin–orbit coupling are our DFT code's without it, plus the changes that VASP finds in r²SCAN, since our DFT code can't add it with our PAW files that hold 4f electrons in the core."], "values": {"electron_mass_mₑ": 1.7, "electron_masses_by_direction_mₑ": {"at 24° from b": 1.4, "at 22° from the normal to the bc plane": 1.8, "at 15° from [011]": 2.3}, "electron_density_of_states_mass_mₑ": 1.7, "effective_density_of_conduction_states_at_300_K_per_cm3": 5.4e+19, "conduction_bottom_at": "zone-boundary point k = (0.5, 0, −0.5)", "distance_to_the_next_conduction_band_eV": 0.15, "hole_mass_mₑ": 1.2, "hole_masses_by_direction_mₑ": {"along a": 0.39, "at 5° from b": "over 50", "normal to the ab plane": "over 50"}, "hole_density_of_states_mass_mₑ": 5.8, "effective_density_of_valence_states_at_300_K_per_cm3": 3.5e+20, "valence_top_at": "zone-boundary point k = (0, 0.5, −0.5)", "distance_to_the_next_valence_band_eV": 0.52}, "structure": {"cell": {"a": 6.923, "b": 7.189, "c": 10.793, "alpha": 102.31, "beta": 108.38, "gamma": 95.24}, "sites": [["Er", "2i", 0.1238, 0.3349, 0.235], ["Er", "2i", 0.1688, 0.0991, 0.7316], ["W", "2i", 0.2239, 0.8169, 0.133], ["W", "2i", 0.2675, 0.584, 0.6254], ["O", "2i", 0.0906, 0.0091, 0.1858], ["O", "2i", 0.1504, 0.7372, 0.9561], ["O", "2i", 0.1515, 0.6262, 0.1983], ["O", "2i", 0.1575, 0.7782, 0.704], ["O", "2i", 0.1604, 0.5006, 0.4462], ["O", "2i", 0.2295, 0.3906, 0.697], ["O", "2i", 0.4648, 0.3476, 0.3332], ["O", "2i", 0.4937, 0.8922, 0.2034], ["Br", "2i", 0.2354, 0.9866, 0.4786], ["Br", "2i", 0.313, 0.2771, 0.0165]], "relaxed_in": "r²SCAN", "starting_structure": "a calculated one from the Materials Project"}, "ground_state": {"method": "r²SCAN", "program": "our DFT code", "energy_above_hull_meV_per_atom": 0, "magnetic_order_without_4f_moments": "none"}, "notes_on_the_results": {"notes": ["Holes, whose edge lies at the zone-boundary point k = (0, 0.5, −0.5): 0.39 mₑ along a, 650 at 5° from b and 3400 normal to the ab plane, with a harmonic mean of 1.16. Their density-of-states mass, with all bands and valleys, is 5.80 mₑ. At the edge's own wavevector, the next band lies 0.65 eV lower. Among the states within 0.1 eV of the edge, that vertical distance falls to about 0.52 eV."]}, "run_times": {"this_property": ["Our DFT code, r²SCAN single point with band energies, 5 runs (28 atoms, 24 k-points): from 19 s (bands at 62 k-points) to 56 s (bands at 320 k-points) on 16 vCPUs (AMD EPYC), summing to 3.4 min.", "BoltzTraP2, band interpolation and Boltzmann transport (28 atoms, 5 bands, 580 irreducible k-points): 5 s on 4 vCPUs (Intel Xeon).", "Together these used 54 vCPU-minutes."]}}